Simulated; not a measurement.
{"formula": "C4H6N4O7", "space_group": "P-1", "property": "effective masses", "method": {"name": "r²SCAN+rVV10 without spin–orbit coupling or phonons, as the bare bands' conductivity masses, averaged over each edge's carriers at 300 K", "program": "The DFT code and BoltzTraP2 26.3.1"}, "notes": ["A carrier's mass is the harmonic mean over directions.", "The distance to the next band is the least at one k-point, among the states within 0.1 eV of the edge.", "A density-of-states mass gives the effective density of states at 300 K, and can lie under the conductivity mass where a band isn't parabolic.", "Values are capped at 50 mₑ. A heavier mass is only rough, and the interpolation's noise can make it far too light.", "Coordinates of k are in the reciprocal axes of the conventional cell.", "The remaining notes are on the crystal's structure and ground state.", "In a crystal of molecules, the gap in r²SCAN+rVV10 was typically 35 to 45% narrower than by G₀W₀ in our tests."], "caution": "Some of these results are doubtful; see the notes after them.", "structure": {"cell": {"a": 5.99, "b": 7.463, "c": 8.696, "alpha": 81.23, "beta": 87.52, "gamma": 88.48}, "sites": [["C", "2i", 0.1033, 0.1938, 0.2354], ["C", "2i", 0.2524, 0.0541, 0.3226], ["C", "2i", 0.303, 0.8866, 0.2459], ["C", "2i", 0.3908, 0.7324, 0.364], ["H", "2i", 0.1521, 0.837, 0.2014], ["H", "2i", 0.1705, 0.014, 0.4366], ["H", "2i", 0.4056, 0.1215, 0.3439], ["H", "2i", 0.4241, 0.9143, 0.1482], ["H", "2i", 0.4322, 0.5081, 0.6254], ["H", "2i", 0.4527, 0.383, 0.8108], ["O", "2i", 0.014, 0.503, 0.7567], ["O", "2i", 0.144, 0.3503, 0.4469], ["O", "2i", 0.1626, 0.1564, 0.9764], ["O", "2i", 0.1901, 0.0075, 0.695], ["O", "2i", 0.2505, 0.7774, 0.8744], ["O", "2i", 0.3207, 0.3843, 0.0519], ["O", "2i", 0.3467, 0.7257, 0.5055], ["N", "2i", 0.0742, 0.3655, 0.3175], ["N", "2i", 0.1357, 0.8708, 0.7805], ["N", "2i", 0.1996, 0.2546, 0.0713], ["N", "2i", 0.492, 0.3961, 0.6958]], "relaxed_in": "r²SCAN+rVV10", "starting_structure": "a measured one from the Crystallography Open Database"}, "values": {"electron_mass_mₑ": 23, "electron_masses_by_direction_mₑ": {"at 18° from c": 13, "at 24° from the normal to the ac plane": 22, "at 24° from the normal to the bc plane": "over 50"}, "electron_density_of_states_mass_mₑ": 16, "effective_density_of_conduction_states_at_300_K_per_cm3": 1.6e+21, "conduction_bottom_at": "zone-boundary point k = (0.5, 0, 0)", "distance_to_the_next_conduction_band_eV": 0.0, "hole_mass_mₑ": "over 50", "hole_masses_by_direction_mₑ": {"at 18° from [1−11]": 35, "at 10° from [1−1−1]": "over 50", "at 25° from a": "over 50"}, "hole_density_of_states_mass_mₑ": 19, "effective_density_of_valence_states_at_300_K_per_cm3": 2.1e+21, "valence_top_at": "Γ", "distance_to_the_next_valence_band_eV": 0.21}, "ground_state": {"method": "r²SCAN+rVV10", "program": "dft", "energy_above_hull_meV_per_atom": 616, "magnetic_order": "none"}, "notes_on_the_results": {"notes": ["The conduction band comes within 0.02 eV of its bottom at a point near k = (0.22, 0.11, 0.06) too.", "Electrons, whose edge lies at the zone-boundary point k = (0.5, 0, 0): 13.2 mₑ at 18° from c, 22.5 at 24° from the normal to the ac plane and 85 at 24° from the normal to the bc plane, with a harmonic mean of 22.7. Their band comes within 0.02 eV of that edge at a point near k = (0.22, 0.11, 0.06), where the gap counts as direct. Their density-of-states mass, with all bands and valleys, is 16.2 mₑ. At the edge's own wavevector, the next band lies 0.12 eV higher. Among the states within 0.1 eV of the edge, that vertical distance falls to zero.", "The valence band comes within 0.02 eV of its top at a point near k = (0.22, 0.11, 0.06) too.", "Holes, whose edge lies at Γ: 34.9 mₑ at 18° from [1−11], 83 at 10° from [1−1−1] and 240 at 25° from a, with a harmonic mean of 67. Their band comes within 0.02 eV of that edge at a point near k = (0.22, 0.11, 0.06), where the gap counts as direct. Their density-of-states mass, with all bands and valleys, is 18.9 mₑ. At the edge's own wavevector, the next band lies 0.33 eV lower. Among the states within 0.1 eV of the edge, that vertical distance falls to about 0.21 eV.", "HSE06 puts the valence top at zone-boundary point k = (0.5, 0, 0), so the holes' masses may differ from these."], "on_the_method": {"known_error": "We have no test on crystals of molecules or on bands as narrow as its electrons' and holes', whose masses depend strongly on the functional, and whose real carriers often hop as small polarons."}}, "run_times": {"this_property": ["r²SCAN+rVV10 single point with band energies, 5 runs (42 atoms, 24 k-points): from 19 s (bands at 1 k-point) to 60 s (bands at 320 k-points) on 16 vCPUs (Intel Xeon), summing to 3.0 min.", "BoltzTraP2, band interpolation and Boltzmann transport (42 atoms, 8 bands, 233 irreducible k-points): 5 s on 4 vCPUs (AMD EPYC).", "Together these used 48 vCPU-minutes."]}}